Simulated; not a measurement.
{"formula": "In3AlO6", "space_group": "R-3", "property": "band gap's change with temperature", "method": {"name": "the non-adiabatic theory of Allen, Heine and Cardona, with r²SCAN's electrons and harmonic phonons from displaced atoms in a supercell, and a learned potential's thermal expansion", "program": "VASP 6.6.1, with our DFT code for the Born charges, the electronic permittivity and the expansion's effect on the gap; UPET 0.3.1 for the learned potentials; phonopy 4.13.0 to test the phonons; and our own scripts for the force constants, the longest polar waves, Fröhlich's estimate and the expansion", "known_error": "In our tests on tetrahedral group IV, III–V and II–VI semiconductors, 12 slopes near 300 K were typically 12% off measurement, mostly too gentle, and 15 zero-point shifts 40% off (most against the values in Miglio et al., arXiv:2011.12765), mostly too large in size, but other crystals may err far more: in LiH the method missed nearly all of the gap's measured fall from 0 to 300 K."}, "notes": ["Each shift, and each change of the cell, is from the static crystal, whose atoms are at rest. A band edge's shift is positive upward in energy. The edges' wave vectors are the ground state's, and a real or warm crystal may order its valleys otherwise. Excitons, spin–orbit coupling and the phonons' anharmonicity are left out.", "The thermal expansion is by the quasi-harmonic approximation to first order, in the learned potential PET-OMAD, on a structure that the potential relaxed and DFT didn't. Its strains are put on the cell that is given, and DFT gives their effect on the gap.", "Such potentials' expansions are typically 10 to 20% off measurement, and sometimes far more, and they often err on which axis expands more.", "The phonons were calculated in one supercell, of 80 atoms and with one wave vector for its electrons, and interpolated to a mesh of 12×12×12, with a correction for longer polar waves.", "A broadening of the levels by 20 meV leaves the polar phonons' part of the slope unsure by about 20%, and usually too steep.", "Fröhlich's binding, αħω, is what the field of the polar phonons alone would give a carrier at its band edge, and is only for comparison. Its mass is the square of the mean of √m over directions and over the edge's bands, a polar phonon's energy from the edge.", "A band edge's k is in the reciprocal vectors of the cell that is given.", "The gap at 300 K is the ground state's gap plus the shift, so it has that gap's error.", "The remaining notes are on the crystal's structure and ground state.", "The gap of an oxide of Zn, Cd, In or tetravalent Sn in r²SCAN is often half the real one."], "structure": {"cell": {"a": 8.851, "c": 10.459}, "sites": [["In", "18f", 0.0422, 0.267, 0.2066], ["Al", "3a", 0, 0, 0], ["Al", "3b", 0, 0, 0.5], ["O", "18f", 0.0246, 0.1979, 0.4031], ["O", "18f", 0.0265, 0.1829, 0.8877]], "relaxed_in": "r²SCAN", "starting_structure": "a calculated one from the Alexandria database"}, "values": {"slope_at_300_K_meV_per_K": -0.62, "zero_point_shift_meV": -455, "shift_at_300_K_meV": -552, "change_from_0_to_300_K_meV": -97, "band_gap_at_300_K_in_r²SCAN_eV": 1.82, "by_vibrations_at_a_fixed_lattice": {"slope_at_300_K_meV_per_K": -0.47, "zero_point_shift_meV": -401, "shift_at_300_K_meV": -474}, "by_thermal_expansion": {"slope_at_300_K_meV_per_K": -0.15, "zero_point_shift_meV": -54, "shift_at_300_K_meV": -78}, "valence_edge_at_a_fixed_lattice": {"at": "the zone-boundary point k = (0.5, 0.5, 0)", "slope_at_300_K_meV_per_K": 0.28, "zero_point_shift_meV": 284, "shift_at_300_K_meV": 329}, "conduction_edge_at_a_fixed_lattice": {"at": "Γ", "slope_at_300_K_meV_per_K": -0.19, "zero_point_shift_meV": -117, "shift_at_300_K_meV": -145}, "frohlich_coupling": {"hole": 4.7, "electron": 1.1}, "frohlich_binding_meV": {"hole": 351, "electron": 79}, "frohlich_mass_m_e": {"hole": 4.9, "electron": 0.25}, "mean_electronic_permittivity": 4.0, "mean_static_permittivity": 10.6, "mean_polar_phonon_meV": 75, "mean_phonon_meV": 46, "rms_displacement_along_one_axis_pm": {"O": {"0 K": 5.2, "300 K": 7.0}, "Al": {"0 K": 4.3, "300 K": 6.2}, "In": {"0 K": 3.2, "300 K": 6.0}}, "volume_change_in_a_learned_potential_percent": {"0 K": 0.78, "300 K": 1.13}, "axes_change_at_300_K_in_a_learned_potential_percent": {"a": 0.39, "c": 0.34}}, "ground_state": {"method": "r²SCAN", "program": "our DFT code", "energy_above_hull_meV_per_atom": 25, "band_gap_eV": 2.37, "magnetic_order": "none"}, "notes_on_the_results": {"notes": ["A second learned potential, PET-MAD, gives its own expansion, likewise of a structure that it relaxed, which moves the gap by −52 meV at 0 K and −74 meV at 300 K, with a slope of −0.140 meV/K.", "Halving that mesh moves the shifts at 0 and 300 K by 19 and 15 meV, and the slope by 0.04 meV/K.", "In VASP's runs for the vibrations, the gap between the wave vectors of the ground state's edges is 2.37 eV before any shift."]}, "run_times": {"this_property": ["Our DFT code, r²SCAN single point (20 atoms, 81 k-points): 9 s on 4 vCPUs (AMD EPYC).", "Our DFT code, r²SCAN single point, 7 runs (20 atoms, 196 k-points): 7 to 8 s each on 16 vCPUs (AMD EPYC), summing to 52 s.", "Our DFT code, r²SCAN DFPT permittivity and Born charges with their ground state (20 atoms, 81 k-points, further k-points of its own for the field's response): 4 s on one H100 GPU.", "The learned potential PET-OMAD, relaxation, and quasi-harmonic phonons in supercells (20-atom unit cell): 3.8 min on 4 vCPUs (AMD EPYC).", "Our DFT code, r²SCAN single point with band energies, 7 runs (20 atoms, 54 k-points, bands at 40 k-points): 6 to 8 s each on 16 vCPUs (AMD EPYC), summing to 47 s.", "Our DFT code, r²SCAN single point with band energies, 2 runs (20 atoms, 54 k-points): 10 s (bands at 14 k-points) and 11 s (bands at 15 k-points) on 4 vCPUs (AMD EPYC).", "The learned potential PET-MAD, relaxation, and quasi-harmonic phonons in supercells (20-atom unit cell): 5.2 min on 4 vCPUs (AMD EPYC)."]}}